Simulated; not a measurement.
{"formula": "FeAu2ScO6", "space_group": "C2/c", "property": "altermagnetism and spin splitting", "method": {"name": "r²SCAN+U (U = 2.5 eV on Fe)", "program": "dft", "known_error": "Its classing of a given order agreed with a second analysis for all 137 antiferromagnets in our tests, so it is as sure as the calculated order and structure."}, "notes": ["These values belong to the calculated collinear order, which may well not be the real one, and another order would have others.", "The values leave out spin–orbit coupling.", "The remaining notes are on the crystal's structure and ground state.", "In our tests on oxides, the gap in r²SCAN with a U missed measured ones by 0.5 eV on average, and was about as often too wide as too narrow.", "r²SCAN+U can choose the wrong magnetic order, or give one to a crystal that really has none."], "structure": {"cell": {"a": 11.655, "b": 7.42, "c": 5.869, "beta": 104.79}, "sites": [["Fe", "4e", 0, 0.1897, 0.25], ["Au", "8f", 0.243, 0.1354, 0.7395], ["Sc", "4e", 0, 0.6251, 0.25], ["O", "8f", 0.0743, 0.1859, 0.585], ["O", "8f", 0.0869, 0.413, 0.1261], ["O", "8f", 0.1776, 0.1169, 0.2182]], "relaxed_in": "r²SCAN+U (U = 2.5 eV on Fe)", "starting_structure": "a calculated one from the Alexandria database"}, "values": {"is_altermagnet": false, "largest_spin_moment_within_a_sphere_μB": 3.9}, "ground_state": {"method": "r²SCAN+U", "program": "dft", "energy_above_hull_meV_per_atom": 133, "magnetic_order": "antiferromagnetic"}, "notes_on_the_results": {"notes": ["In the calculated order, spins are opposed in all of the Fe–Fe pairs at 4.07 Å and in all at 5.46 Å. The real crystal's pattern can be another.", "It isn't an altermagnet, since an inversion takes one spin's atoms to the other's, which makes the two spins' bands the same at every k-point. None of the orders that were searched is one."]}}